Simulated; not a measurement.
{"formula": "Ca2CoSn8", "space_group": "P4/mmm", "property": "magnetic moments under pressure", "method": {"name": "r²SCAN, from cells of slightly less and more volume with the shape and atoms relaxed, at 0 K", "program": "dft", "known_error": "In our tests of r²SCAN on three strongly magnetic metals, the net moment's fall with pressure was within 12% of the measured one in two of them, but three times too small in YFe₂, and in 29 crystals whose d ln m/d ln V was 1 or more, another meta-GGA found no magnetic order in half, and typically differed by a factor of two in the rest."}, "notes": ["The values leave out spin–orbit coupling.", "The remaining notes are on the crystal's structure and ground state.", "r²SCAN puts the magnetic metals Cr, Fe and Co too low in energy beside many of their compounds, so one that has been made can seem unstable, most of all where that element is among its competing phases. r²SCAN puts grey tin, the reference for Sn, about 0.1 eV per atom too far below white tin, the metal (against the real difference in Mehl et al., arXiv:2010.07168). So a metal's formation energy can be about 0.1 eV too high for each Sn atom, as our fit to measured intermetallics also finds, with a wide scatter. That changes its energy above the hull only where elemental Sn is a competing phase."], "caution": "Some of these results are doubtful; see the notes after them.", "values": {"log_moment_slope_with_log_volume": null, "hydrostatic_bulk_modulus_GPa": 52.0}, "structure": {"cell": {"a": 4.629, "c": 12.587}, "sites": [["Ca", "2g", 0, 0, 0.3036], ["Co", "1a", 0, 0, 0], ["Sn", "2e", 0, 0.5, 0.5], ["Sn", "2h", 0.5, 0.5, 0.3066], ["Sn", "4i", 0, 0.5, 0.1166]], "relaxed_in": "r²SCAN", "starting_structure": "a calculated one from the Alexandria database"}, "ground_state": {"method": "r²SCAN", "program": "dft", "energy_above_hull_meV_per_atom": 94, "magnetic_order": "antiferromagnetic", "kind_of_order_is_decided_in_this_method": false}, "notes_on_the_results": {"notes": ["With 2% less and more volume (steps of 0.02 in ln V), and the shape and atoms relaxed, in the same magnetic order, the pressure changes by +1.09 and −0.99 GPa, which is a bulk modulus of 52.0 GPa. Each 1% of volume changes a by 0.33% and c by 0.35%.", "The integral of the spin density's size, which is 0.09 μB per atom, changes by −70.04% when squeezed and by +35.71% when stretched. Those make no single slope, as where the spin state changes. The squeezed side alone gives a d ln m/d ln V of 35.02 and the stretched side 17.86, and neither counts as a result.", "The remaining notes are on the crystal's structure and ground state.", "The magnetic order is undecided, since the lowest states are too close to rank with confidence. Only some starts reach its moments, and DFT often gives such a metal moments that the real one lacks, so this one's may not be real."]}, "run_times": {"this_property": ["r²SCAN relaxation in a fixed cell, 9 runs (22 atoms, 162 k-points, spin-polarised): from 67 s (1 step) to 3.1 min (4 steps) on 16 vCPUs (Intel Xeon), summing to 20 min."]}}